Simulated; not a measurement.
{"formula": "YSiO2N", "space_group": "C2/c", "property": "orbital make-up of the electronic states", "method": {"name": "r²SCAN, with Löwdin's projections of the states", "program": "our DFT code", "known_error": "In our tests on 61 crystals, our DFT code and VASP agreed within 0.05 eV on a centre and 1 point on a share nine times in ten, but another choice of orbitals often changes a share by 10 to 60% of itself, and typically moves a centre by 0.1 eV, or by 0.3 for an early metal's d and 0.7 for a metal's p."}, "notes": ["Our DFT code projects the states on free atoms' orbitals, made orthogonal by Löwdin's method, and our own script averages over energy, so counts and shares are approximate.", "A shell's centre is the mean energy of the middle 80% of its filled states, over all its element's atoms, and its marks are the means around their 10% and 90% points. Its count includes its share of the bonds, so a formally empty shell has one too.", "What a shell has below the lowest energy that is counted, as in the 2s bands of N, O and F, is left out, so its count can be short.", "Energies are from the valence-band top, and states are counted down to −12 eV. A shell may have gaps between its marks, so its centre is a mean and needn't be a level. Weight in a distant band can pull a mark far out, and the centre too.", "The shares of the highest filled and the lowest empty state are means over any states that are degenerate with them. Those within 0.3 eV can differ, since a flatter band nearby can outweigh that state.", "The d shell of Y is wide enough to take in part of the neighbours' states, so its weight in the filled states can be too high.", "The remaining notes are on the crystal's structure and ground state.", "The gap in r²SCAN is typically 20 to 30% too narrow, by our tests."], "caution": "Some of these results are doubtful; see the notes after them.", "values": {"filled_shells": {"Y 4d": {"electrons_per_atom": 1.1, "centre_eV": -2.81, "lower_mark_eV": -5.2, "upper_mark_eV": -0.7}, "Si 3p": {"electrons_per_atom": 1.0, "centre_eV": -4.15, "lower_mark_eV": -5.5, "upper_mark_eV": -2.0}, "O 2p": {"electrons_per_atom": 5.0, "centre_eV": -2.87, "lower_mark_eV": -5.1, "upper_mark_eV": -1.1}, "N 2p": {"electrons_per_atom": 4.5, "centre_eV": -1.9, "lower_mark_eV": -5.7, "upper_mark_eV": -0.2}}, "shares_within_0.3_eV_of_the_valence_band_top_percent": {"N 2p": 71, "O 2p": 20, "Y 4d": 4, "Si 3p": 2, "the rest": 4}, "shares_within_0.3_eV_of_the_conduction_band_bottom_percent": {"Y 4d": 26, "O 2p": 3, "Si 3p": 3, "N 2p": 1, "the rest": 66}, "shares_of_the_highest_filled_state_percent": {"N 2p": 66, "O 2p": 26, "Y 4d": 4, "Si 3p": 1, "the rest": 4}, "shares_of_the_lowest_empty_state_percent": {"Y 4d": 20, "Si 3p": 3, "O 2p": 1, "the rest": 75}}, "structure": {"cell": {"a": 7.03, "b": 12.197, "c": 18.19, "beta": 90.86}, "sites": [["Y", "4a", 0, 0, 0], ["Y", "4e", 0, 0.0084, 0.25], ["Y", "4e", 0, 0.3186, 0.25], ["Y", "4e", 0, 0.6551, 0.25], ["Y", "8f", 0.0196, 0.3344, 0.5006], ["Si", "8f", 0.0798, 0.1722, 0.6288], ["Si", "8f", 0.205, 0.2106, 0.1211], ["Si", "8f", 0.2161, 0.4562, 0.125], ["O", "8f", 0.1383, 0.1535, 0.1982], ["O", "8f", 0.1435, 0.1555, 0.042], ["O", "8f", 0.1641, 0.4841, 0.7028], ["O", "8f", 0.1663, 0.483, 0.5465], ["O", "8f", 0.1942, 0.1769, 0.708], ["O", "8f", 0.1966, 0.175, 0.5516], ["N", "8f", 0.0421, 0.0524, 0.8732], ["N", "8f", 0.0538, 0.2888, 0.8746], ["N", "8f", 0.0966, 0.3355, 0.123]], "relaxed_in": "r²SCAN", "starting_structure": "a measured one from the Crystallography Open Database"}, "ground_state": {"method": "r²SCAN", "program": "our DFT code", "energy_above_hull_meV_per_atom": 0, "magnetic_order": "none"}, "notes_on_the_results": {"notes": ["The rest of the states lies in shells that aren't named, such as most elements' outer s, or in no orbital, as between the atoms. At the conduction-band bottom it is so large that the named shells are a poor description. Most metals' empty p shells aren't projected on, so their neighbours' counts and shares take in part of that weight."]}, "run_times": {"this_property": ["Our DFT code, r²SCAN single point with density of states (60 atoms, 48 k-points, 243-point k-mesh for the density of states): 2.5 min on 16 vCPUs (AMD EPYC)."]}}